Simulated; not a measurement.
{"material": "amorphous Ge₂₄In₂₀Te₅₆", "nominal_atomic_percent": {"Ge": 24.0, "In": 20.0, "Te": 56.0}, "how_its_cells_were_made": "A learned potential (a NEP) cooled 6 melts of about 100 atoms (starting temperature 1200 K) at 0.7 to 2.1 K/ps, under 0.3 GPa, and another, PET-MAD, annealed them. VASP, in r²SCAN+rVV10 without spin, then relaxed each glass's atoms and volume at 0 K. The melts were cooled under a load, which was chosen to bring six trial glasses near their measured densities. So fast a quench leaves more disorder than a real glass has, and the composition may really crystallise or unmix.", "cell": "Number 5 of 6. One cell's values scatter about the glass's.", "atoms_in_the_cell": {"Ge": 24, "In": 20, "Te": 56}, "structure": {"method": "A learned potential's quench, last relaxed in r²SCAN+rVV10 by our DFT code.", "cubic_cell_side_angstrom": 14.829, "positions_angstrom": {"Ge": [[5.5, 11.88, 0.19], [11.38, 10.18, 9.53], [3.56, 3.33, 7.91], [10.1, 9.58, 7.43], [6.52, 7.55, 11.56], [14.06, 1.87, 12.21], [6.4, 14.38, 8.96], [1.52, 1.48, 11.25], [7.36, 8.12, 5.43], [6.61, 6.77, 2.5], [3.04, 13.86, 10.21], [9.22, 0.5, 1.76], [14.35, 7.28, 14.35], [11.17, 4.27, 12.39], [7.68, 0.43, 14.45], [10.52, 6.12, 6.66], [1.02, 5.29, 13.8], [7.37, 3.12, 9.08], [0.13, 1.45, 7.53], [4.69, 5.96, 8.6], [13.44, 7.4, 1.86], [13.89, 5.76, 5.29], [3.88, 9.22, 5.13], [4.03, 14.07, 3.14]], "In": [[0.42, 6.82, 8.53], [5.91, 10.37, 8.71], [10.41, 6.24, 3.92], [3.06, 7.66, 1.11], [12.82, 10.01, 4.5], [2.31, 2.5, 4.37], [13.56, 3.51, 8.9], [13.96, 12.25, 11.82], [1.32, 10.81, 2.3], [4.17, 3.76, 0.86], [14.61, 14.0, 3.96], [9.82, 6.45, 9.33], [2.74, 9.89, 10.35], [12.59, 8.18, 12.48], [1.3, 0.63, 0.25], [12.82, 12.67, 7.4], [9.14, 4.07, 0.45], [7.67, 1.42, 5.99], [7.63, 12.38, 12.0], [10.25, 12.25, 14.53]], "Te": [[1.55, 4.84, 5.67], [6.92, 2.89, 13.99], [11.11, 8.58, 2.39], [10.66, 11.65, 5.82], [5.08, 2.23, 9.97], [3.0, 2.28, 13.6], [1.24, 9.32, 14.51], [11.01, 2.0, 0.58], [12.06, 3.93, 6.5], [1.79, 7.39, 11.43], [13.53, 11.99, 2.37], [3.44, 11.85, 8.36], [1.73, 5.23, 1.67], [1.96, 12.16, 12.11], [8.11, 4.66, 3.1], [6.95, 7.59, 8.78], [5.26, 9.94, 11.66], [5.64, 14.05, 13.2], [12.99, 0.25, 6.0], [13.74, 14.59, 13.76], [12.33, 8.1, 6.8], [8.81, 0.94, 8.68], [0.29, 8.27, 3.71], [5.83, 14.24, 6.29], [8.15, 12.01, 9.27], [9.96, 8.74, 11.25], [2.73, 13.18, 0.91], [0.42, 14.38, 9.42], [1.52, 3.76, 9.81], [4.1, 9.92, 2.42], [12.56, 10.82, 13.88], [12.09, 1.72, 10.52], [12.5, 5.79, 10.49], [3.19, 8.04, 7.88], [7.71, 9.05, 2.8], [8.39, 4.62, 10.96], [6.39, 13.11, 2.44], [5.48, 6.37, 0.13], [4.18, 5.97, 11.38], [1.92, 12.47, 5.0], [9.64, 14.43, 12.75], [10.29, 13.09, 2.34], [0.08, 10.93, 6.57], [4.97, 6.7, 4.61], [13.57, 3.79, 13.97], [0.16, 1.66, 2.66], [10.11, 6.33, 14.02], [13.95, 9.56, 10.2], [9.64, 1.72, 4.07], [6.21, 10.52, 5.82], [7.09, 4.12, 6.71], [12.84, 4.99, 2.85], [8.0, 10.6, 14.17], [2.59, 0.88, 6.7], [4.78, 2.08, 3.1], [11.67, 12.79, 10.06]]}}, "density": {"method": "The volume that VASP's r²SCAN+rVV10 gave after the learned potential's quench.", "known_error": "It was about 4% under the measured density in 32 chalcogenide glasses and films.", "g_per_cm3": 5.7}, "thermal_conductivity": {"method": "Calculated by the harmonic theory of Allen and Feldman, in r²SCAN+rVV10 without spin, by our plane-wave PAW DFT code. That relaxed the cell's atoms again at its volume, to 0.003 eV/Å, and found its force constants by perturbation theory, at 300 eV and Γ. They were interpolated to 4×4×4 wavevectors, with the long-ranged forces of the Born charges. A mode's diffusivity sums its couplings to the others by the heat flux, and we gave that sum's delta function a Gaussian's standard deviation of 0.32 meV, which is four spacings of the lower half of the modes. The modes have Bose–Einstein statistics, and the structure is frozen at every temperature. Anharmonicity, the long free paths of sound waves, any electrons' heat and a film's interfaces are left out.", "known_error": "It usually reads low, and it failed its check on changes. For about 35 chalcogenide glasses and films at room temperature, it gave a median of about 0.75 of the measured value, and 0.6 to 1.15 for eight in ten. Most bulk selenides read about 0.7, as did Ge₂Sb₂Te₅, the best-measured film, while one laboratory's films and two Te-rich glasses mostly read high. It followed the changes among bulk Ge–Ga–Se glasses, but among like tellurides it did worse than assuming none. Other temperatures are unchecked, and many such glasses soften or crystallise below 600 K.", "at_300_k_w_per_m_k": 0.142, "along_x_y_and_z_at_300_k_w_per_m_k": [0.124, 0.149, 0.153], "by_temperature_w_per_m_k": {"100 K": 0.132, "150 K": 0.138, "200 K": 0.14, "250 K": 0.141, "300 K": 0.142, "400 K": 0.143, "500 K": 0.143, "600 K": 0.143}}, "dielectric_response": {"method": "Perturbation theory in r²SCAN+rVV10 by our DFT code, on one shifted k-point, with the ions' part from the harmonic modes at Γ. One soft mode can dominate that part in a cell.", "known_error": "These weren't checked against measurements, and defect levels in a quenched cell's gap can inflate them. In 99 chalcogenide cells the electronic constant was a median 6% above that of a method in VASP, and the static one 9%. In this cell, the program warned that the k-points may be too few for this response.", "electronic_dielectric_constant": 15.6, "static_dielectric_constant": 29.0, "mean_born_charges_e": {"Ge": 1.91, "In": 3.13, "Te": -1.94}}, "notes_on_the_results": {"remarks": ["2 of the 6 melts showed Bragg peaks at first, and ended amorphous only when cooled again, faster."]}, "run_times": ["r²SCAN+rVV10 relaxation, perturbation theory with a field and Allen–Feldman sums in our DFT code (100 atoms): 2,586 s on 16 vCPUs (AMD EPYC)."]}